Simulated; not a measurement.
{"defect": "interstitial O", "place": "10.2 Å from the electrode's outer plane at interface 2, in the monoclinic HfO₂", "stack": "monoclinic HfO₂(010) between W(110) electrodes", "series": ["Interstitial O, in a stack of monoclinic HfO₂(010) between W(110) electrodes, by its depth", "Interstitials in the middle of the oxide, in a stack of monoclinic HfO₂(010) between W(110) electrodes, by the element", "Interstitial O in the middle of the oxide, for monoclinic HfO₂ between electrodes, by the electrode"], "model": "The clean cell has 243 atoms and an area of 107 Å², with sides of 10.6 and 10.2 Å. It repeats the electrode and the oxide with no vacuum, so it's a shorted capacitor with two interfaces, whose outer planes of metal are 21.1 Å apart. The electrode is 5 atomic planes of bcc W(110). It's strained by +1.9% and −1.6% in the plane, to fit the oxide, which has r²SCAN's lattice. The oxide has its exact formula, with no further oxygen for the electrode. From interface 1 to 2, its planes of 8 cations have 8, 16, 16, 16, 16, 16, 16 and 8 O atoms before, between and after them. The learned potential PET-MAD annealed its faces from 2200 K, with springs that kept the electrode whole and the layers from mixing. r²SCAN took the lowest of 3 such stacks, tried 14 local disturbances on it (none of the last round lowered it by over 0.06 eV), and relaxed its atoms and period. It is one model, and a real interface has many structures.", "method": "Plane-wave PAW DFT, with waves that fade out about a cutoff of 510 eV and end at 561, a shifted 2×2×1 k-mesh and 0.2 eV of Gaussian smearing, extrapolated to none. The meta-GGA r²SCAN and the screened hybrid HSE06 each relaxed all the atoms, and the meta-GGA LAK is a single point on r²SCAN's structures. Each functional's last run had a search for lower electronic states, and a free spin unless a note says otherwise. A hybrid gives the oxide the widest gap of these, and is the least suited to the metal. The learned potential PET-MAD relaxed 54 starts at this site. r²SCAN relaxed 3 of the resulting forms, and then the lowest with its ions moved as for a higher and a lower charge. HSE06 began from r²SCAN's lowest, from any near rival of another charge, and with those moves if a level lay near the Fermi level. Before r²SCAN's lowest form was chosen, another learned potential relaxed 64 distortions of the best so far, and r²SCAN relaxed 2 of the new forms that it gave. The lattice is the clean stack's. Every formation energy includes r²SCAN's step to a 4×4×1 mesh, which is +0.00 eV. The oxide's band edges are its bulk's in the same functional, lined up by the potential at its inner atoms. The cell is neutral, so any charge on the defect comes from the electrodes, whose Fermi level sets it. Every value is for this cell's 9.4 × 10¹³ defects per cm², with no correction to a lone defect. Inside the oxide that density favours smaller charges, lowers a positive defect's levels and raises a negative one's. No value has vibrations or temperature.", "known_errors": "Against 10 measured barriers for electrons, in stacks with stoichiometric interfaces, HSE06 was 1.34 eV off on average (42% of their size), mostly too low. That failed our check, as it did no better between like cases than predicting no change. Against 8 measured barriers for electrons, in stacks with oxidised interfaces, HSE06 was 0.80 eV off on average (25% of their size), mostly too low. That failed our check, as it did no better between like cases than predicting no change. A defect's shift of the barrier had the measured sign in 9 of 9 cases in HSE06, as a median over sites, though 7 of those medians were under 0.1 eV. No formation energy or size of a shift was checked. Where this model's barriers differ from a real gate's, a defect inside the oxide can take another charge there, and its energy differs by about its charge times that. In r²SCAN, doubling the cell's area (at one k-point) lowered the formation energies of charged defects inside the oxide by 0.07 to 0.21 eV in HfO₂ (four cases, averaging 3.5% of their mean size) and by 0.4 to 0.5 eV in SiO₂ (three, 23%). It moved two in amorphous Al₂O₃ by −0.1 and +0.7 eV, the second of which had rebuilt the small cell's glass, and two at an interface by up to 0.06 eV. A harder search, from other random starts, agreed within 0.02 eV in 22 of 23 sampled cases, and lowered one O vacancy in a glass by 1.4 eV (23%). Both used only PET-MAD. Further starts from another learned potential lowered 5 of 50 cases by over 0.1 eV, by a median of 0.4 eV (19%) and up to 4.8, and the method says whether this case had those. No search annealed, so a lower form can still be missed, above all in a glass.", "notes": ["By a continuum model that is good to about a factor of two, with a charge of −2 its periodic copies raise the formation energy by roughly 0.3 eV, against a lone defect's between the same electrodes.", "Only places within 3 to 4 Å of one void were tried."], "conventions": "A formation energy exchanges atoms with O₂ molecules. Edges and peaks count from the Fermi level, and the near atoms' places from the defect, with z rising through the oxide from interface 1 to 2. The barrier runs from the Fermi level to the oxide's conduction edge, and HSE06's is for its own relaxed stack. The bands' shift fades towards a far electrode because the two are shorted. A peak is one in the density of Kohn–Sham states on the oxide's atoms near the defect, between −5 and +2.8 eV, and isn't a charge transition level. An orbital of both spins that lay wholly on those atoms would count as two states. The defect's charge state counts from the clean site, and is inferred from the count of electrons, the spin and the electrode's gain of Bader electrons, where those agree. Other charge states are given if they were found within 0.7 eV in r²SCAN, or 0.35 in HSE06. The electrode's gain is a tenth to four fifths of the charge, since the oxide's polarisation offsets part of it, and its outer layer can take part.", "formation_energy_eV": {"HSE06": -1.21, "LAK": -1.46, "r²SCAN": -1.65}, "inferred_charge_state": {"HSE06": "−2", "LAK": "−2", "r²SCAN": "−2"}, "electron_barrier_of_the_clean_interface_eV": {"HSE06": 1.82, "LAK": 1.6, "r²SCAN": 1.45}, "agreement_of_the_functionals": {"formation_energy": "the same sign in all, with a spread of 0.44 eV, or 31% of its mean size"}, "relaxed_structure": {"HSE06": {"bonds_angstrom": {"O244": {"Hf157": 2.04, "Hf181": 2.12, "Hf161": 2.16}}, "new_bonds_between_host_atoms_angstrom": {"O165–Hf184": 2.58}, "largest_move_of_a_host_atom_angstrom": {"within 5 Å": 0.98, "beyond": 0.24}, "near_atoms_angstrom": {"O244": [0.0, 0.0, 0.0], "Hf157": [1.14, -1.66, -0.36], "Hf181": [0.37, 0.69, 1.97], "Hf161": [-2.05, 0.68, -0.09], "O165": [1.93, -0.48, 1.26], "O177": [-1.62, -0.14, 1.75], "O141": [0.45, -1.04, -2.24], "O171": [-0.82, 2.25, 0.95], "O149": [-0.98, 1.74, -1.66], "O153": [-2.25, -0.97, -1.28], "O144": [1.69, 1.67, -1.66], "O169": [-0.06, -2.77, 1.01], "O174": [1.82, 2.16, 0.97], "Hf159": [0.44, 3.05, -0.54], "Hf133": [0.37, 0.79, -3.09], "Hf160": [3.11, 0.83, -0.01], "O152": [2.92, -0.85, -1.17]}}, "r²SCAN": {"bonds_angstrom": {"O244": {"Hf157": 2.04, "Hf181": 2.12, "Hf161": 2.18}}, "new_bonds_between_host_atoms_angstrom": {"O165–Hf184": 2.55}, "largest_move_of_a_host_atom_angstrom": {"within 5 Å": 1.0, "beyond": 0.18}}}, "other_minima_without_the_electronic_search": {"r²SCAN": [{"eV_higher": 0.05, "bonded_to": "four Hf"}, {"eV_higher": 0.16, "bonded_to": "three Hf"}, {"eV_higher": 3.32, "bonded_to": "three Hf and one O"}]}, "electrons": {"HSE06": {"oxide_edges_nearest_the_defect_in_the_clean_stack_eV": {"valence": -4.04, "conduction": 1.64}, "those_edges_as_the_layer_of_defects_shifts_them_eV": {"valence": -3.49, "conduction": 2.19}, "peaks_that_it_adds_in_that_gap": [{"eV": -3.19, "state": "filled", "states_on_the_near_atoms": 3.0, "mostly_on": ["O244", "O165", "O177"]}], "bader_electrons_gained_by_the_electrode": -0.57, "bader_charges": {"O244": -1.34, "Hf157": 2.76, "Hf181": 2.76, "Hf161": 2.77}, "their_changes_from_the_clean_stack": {"Hf157": -0.01, "Hf181": -0.02, "Hf161": 0.0}, "spin_on_the_near_atoms_muB": 0.0, "shift_of_the_oxide's_bands_eV_by_distance_from_that_interface": {"4 Å": 0.21, "7 Å": 0.47, "11 Å": 0.54, "14 Å": 0.36, "17 Å": 0.15}}, "LAK": {"oxide_edges_nearest_the_defect_in_the_clean_stack_eV": {"valence": -3.41, "conduction": 1.39}, "those_edges_as_the_layer_of_defects_shifts_them_eV": {"valence": -2.84, "conduction": 1.97}, "peaks_that_it_adds_in_that_gap": [{"eV": -2.52, "state": "filled", "states_on_the_near_atoms": 3.0, "mostly_on": ["O244", "O165", "O177"]}], "bader_electrons_gained_by_the_electrode": -0.58, "bader_charges": {"O244": -1.34, "Hf157": 2.77, "Hf181": 2.77, "Hf161": 2.78}, "their_changes_from_the_clean_stack": {"Hf157": -0.01, "Hf181": -0.02, "Hf161": 0.0}, "spin_on_the_near_atoms_muB": 0.0, "shift_of_the_oxide's_bands_eV_by_distance_from_that_interface": {"4 Å": 0.23, "7 Å": 0.49, "11 Å": 0.57, "14 Å": 0.4, "17 Å": 0.18}}, "r²SCAN": {"oxide_edges_nearest_the_defect_in_the_clean_stack_eV": {"valence": -3.33, "conduction": 1.25}, "those_edges_as_the_layer_of_defects_shifts_them_eV": {"valence": -2.78, "conduction": 1.8}, "peaks_that_it_adds_in_that_gap": [{"eV": -2.48, "state": "filled", "states_on_the_near_atoms": 2.9, "mostly_on": ["O244", "O165", "O177"]}], "bader_electrons_gained_by_the_electrode": -0.52, "bader_charges": {"O244": -1.31, "Hf157": 2.72, "Hf181": 2.71, "Hf161": 2.73}, "their_changes_from_the_clean_stack": {"Hf157": -0.01, "Hf181": -0.02, "Hf161": 0.0}, "spin_on_the_near_atoms_muB": 0.0, "shift_of_the_oxide's_bands_eV_by_distance_from_that_interface": {"4 Å": 0.21, "7 Å": 0.46, "11 Å": 0.54, "14 Å": 0.37, "17 Å": 0.17}}}, "run_times": ["search of the defect's forms with the learned potential PET-MAD (244 atoms): 415 s on 16 vCPUs (Intel Xeon).", "relaxation with r²SCAN (243 atoms): 144 s on 16 vCPUs (AMD EPYC).", "single point with r²SCAN, 4 runs (243 to 244 atoms): 370 to 3,702 s each on 32 vCPUs (AMD EPYC, AMD EPYC 9755, Intel Xeon).", "relaxation with r²SCAN, 7 runs (244 atoms): 433 to 1,910 s each on 32 vCPUs (AMD EPYC, AMD EPYC 9755, Intel Xeon).", "relaxations with a learned potential, and not DFT (244 atoms): 8 s on one shared H100.", "single point with HSE06, 2 runs (243 atoms): 525 to 531 s each on one H200.", "relaxation with HSE06 (243 atoms): 44 s on one H200.", "relaxation with HSE06 (244 atoms): 587 s on one H100.", "single point with HSE06 (244 atoms): 505 s on one H100.", "single point with LAK, 2 runs (243 to 244 atoms): 2,778 to 4,608 s each on 32 vCPUs (AMD EPYC)."]}